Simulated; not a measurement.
{"formula": "Ca3ZnGe5O14", "space_group": "P321", "property": "large polarons", "method": {"name": "r²SCAN, by Fröhlich's model and Feynman's solution of it, from the band masses, the Born charges and the vibrations at Γ", "program": "dft", "known_error": "In our tests on six simple semiconductors and halides, the electrons' coupling lay within 20% of the value that follows from measurements in five (listed by Devreese, arXiv:cond-mat/0004497) and was half of it in CuCl (whose measured phonon we took from memory), and holes, edges of d or f bands and compounds of Pb, Bi or Po weren't tested."}, "notes": ["Masses are in electron masses, at the polar phonons' energy from each band edge, and α is the Fröhlich coupling. The model leaves out short-range forces, which can trap a carrier whatever its α.", "Here k is in the reciprocal vectors of the cell that is given.", "The remaining notes are on the crystal's structure and ground state.", "The gap in r²SCAN is typically 20 to 30% too narrow, by our tests."], "structure": {"cell": {"a": 8.013, "c": 5.071}, "sites": [["Ca", "3e", 0.4138, 0, 0], ["Zn", "1a", 0, 0, 0], ["Ge", "2d", "1/3", "2/3", 0.5229], ["Ge", "3f", 0.7598, 0, 0.5], ["O", "2d", "1/3", "2/3", 0.1864], ["O", "6g", 0.0845, 0.2318, 0.258], ["O", "6g", 0.1434, 0.6797, 0.6848]], "relaxed_in": "r²SCAN", "starting_structure": "a calculated one from the Alexandria database"}, "values": {"electron_frohlich_coupling": 2.59, "electron_polaron_binding_meV": 138, "electron_polaron_mass_m_e": 0.68, "hole_frohlich_coupling": 11.6, "hole_polaron_binding_meV": null, "hole_polaron_mass_m_e": null, "mean_longitudinal_polar_phonon_meV": 52}, "ground_state": {"method": "r²SCAN", "program": "dft", "energy_above_hull_meV_per_atom": 25, "magnetic_order": "none"}, "notes_on_the_results": {"notes": ["ε∞ is 3.36 and ε₀ is 18.4, and 1/ε∞ − 1/ε₀, as a mean over directions, is 0.243. The longitudinal polar modes that screen most lie between 18 and 106 meV. One mean stands for them only roughly.", "Electrons, at Γ: the conductivity mass is 0.40, and α uses ⟨√m⟩² = 0.40. Summed over the polar modes, α is 2.59, and with a mean phonon of 52 meV the length √(ħ/2mω) is 13.7 Å. The polaron is bound by 138 meV, and its mass is 0.68.", "Holes, at a point near k = (0, 0, 0.17): the conductivity mass is 5.8, and α uses ⟨√m⟩² = 7.9. Summed over the polar modes, α is 11.59, and with a mean phonon of 52 meV the length √(ħ/2mω) is 3.0 Å. The polaron is bound by 896 meV, and its mass is 2800. With the band's anisotropy, the coupling adds to the polaron's mass, to first order, as α = 18.00 would in a round band. By direction and band, the masses run from about 1.9 to 29 or more, so one mass stands for them only roughly. The polaron's binding and mass count as no value, since so strongly coupled a carrier may well trap itself and hop, which a large polaron's model doesn't describe. Many carriers would lie further from the edge than the band was followed, so the conductivity mass and the polaron's mass are rough.", "Each band within 0.12 eV of an edge is calculated out to 0.4 Å⁻¹ from it, and interpolated smoothly between the calculated directions. The conductivity mass is from the carriers' mean squared speed in those bands, by Boltzmann's weights. Their kT is set to two fifths of the phonons' energy, so that a parabolic band's current would be carried at that energy.", "For the coupling and the range of masses, a band is taken as a parabola in each direction, which understates α and the polaron's mass where it flattens further out. Where it doesn't reach the phonons' energy, the parabola is fitted where it comes nearest to that, and is rough. In the coupling, a split-off band counts by its Boltzmann factor at 300 K, or is left out if it's over 0.04 eV away and flat in some direction. A polaron's mass is the conductivity mass times the factor that Feynman's whole solution gives for the ellipsoid that best fits its band."]}, "run_times": {"this_property": ["r²SCAN DFPT Γ-point phonons, permittivity and Born charges with their ground state (23 atoms, 36 k-points, further k-points of its own for the field's response): 62 s on 16 vCPUs (AMD EPYC).", "r²SCAN single point with band energies, 2 runs (23 atoms, 36 k-points): 17 s (bands at 56 k-points) and 17 s (bands at 70 k-points) on 16 vCPUs (AMD EPYC).", "Together these used 26 vCPU-minutes."]}}